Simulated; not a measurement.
{"property": "core-level binding energies and their shifts (XPS)", "surface": "amorphous SiO₂ with 4.1 Si–CH₃ per nm²", "species": "AlMe2Cl (chlorodimethylaluminium), adsorbed whole. Its Al is bonded to 1 O of the surface.", "structure_from": "r²SCAN+rVV10 in our DFT code relaxed it, after a search with a learned potential. It's the lowest structure found in which the adsorbate stays whole, and its reactions, which may lead lower, weren't searched for. In that functional it lies at -0.99 eV from the clean slab and the free adsorbate.", "series": ["Core levels after adsorption of the methylaluminium chlorides on amorphous SiO₂ with 4.1 Si–CH₃ per nm², changing the number of Cl", "Core levels after adsorption of compounds of Al on amorphous SiO₂ with 4.1 Si–CH₃ per nm², changing the ligands", "Core levels after adsorption of AlMe2Cl on the metals, nitrides and oxides that meet in selective deposition, changing the surface", "Core levels after adsorption of AlMe2Cl on amorphous SiO₂, changing how the surface is ended"], "slab": "The slab was cut from a glass that the learned potential PET-MAD-S 1.6 quenched from the melt, and that r²SCAN+rVV10 relaxed to zero stress. Its lower part is held, and the cut bonds there are capped with H or OH. That potential chose which silanols to condense, and annealed the top, and r²SCAN+rVV10 then chose among several forms. CH₃ took the place of every silanol's OH, and one Si bears two. Here its cell has 54 O, 29 Si, 30 H, 8 C, Al and Cl in all, on 1.45 nm², which makes 0.69 of the added species per nm². This is one patch of 1.5 nm² of one glass, whose sites differ from each other and from other patches'. It has strained small rings, and hollows about 5 Å deep. Its CH₃ are crowded, so taking one off can also release strain.", "definition": "A binding energy is the energy that takes one electron out of that atom's core shell, with the other electrons relaxed and the nuclei held, as in the main line of an X-ray photoelectron spectrum (XPS). It counts from the clean face's vacuum level, with the substrate's own lines held where they are on the clean face, as spectra are aligned in practice. A measured spectrum counts from the sample's Fermi level, and so lies several eV lower, so it's the distances between the lines here, the substrate's included, that compare with one. A shift is this line less the other, so that a positive one is a higher binding energy. Its initial-state part is the change in the depth of the shell's Kohn–Sham level without a hole, and its final-state part is the rest, which is negative where the hole is better screened. Satellites, multiplets and vibrations are left out.", "method": "Plane-wave PAW DFT in VASP 6.6.1, in r²SCAN, HSE06 and PBEsol, all on that one structure, with a cutoff of 450 eV, real-space projectors, Gaussian smearing of 0.05 eV, the Γ point, and the Coulomb kernel cut off across the vacuum. The PAW files are O, Si_GW, H, C, Al_GW and Cl_GW. Each energy is the difference of two self-consistent total energies, with and without the hole (ΔSCF). The hole is spherical and has no spin, and the rest of the core is frozen. The runs have no spin. The electron leaves the slab. Our own classical correction turns the thin slab, with a hole in every cell, into a thick solid with one hole. It treats the hole as a charge in a layered dielectric (after Komsa and Pasquarello, Phys. Rev. Lett. 110, 095505, 2013), whose permittivity is the slab's own answer to a field in r²SCAN. With a hole the bands' fillings are held, with few or no empty bands, so VASP's warnings of too few bands and of their order are expected. The energy is minimised until a step gains under 3 meV, or for at most 16 steps (twice, if those still gain over 30), in PBEsol from the ground state's orbitals, and then in each other functional from the last one's. That aims at the state which grows out of the ground state, though where the hole pulls an empty level down, electrons can drift into it. Charges are Bader's, from critic2, and count the hole's own. They're only a rough guide to a shift, since a hole makes its atom's basin swell, and the border between two atoms of one element moves easily. So a species' gain of Bader electrons overstates what the hole draws from the slab, most of all where its atom is bonded to the surface. A bond here is a distance within about 0.4 Å of the sum of two covalent radii.", "scale": "The calculation gives only differences, so each functional is made to match one measured line of each element, which no shift depends on: Al 2p3/2 at 72.7 eV from the Fermi level in aluminium (as given by Preobrajenski et al., 2021), with HSE06 made to match r²SCAN on AlCl3 gas instead; Cl 2p3/2 at 207.39 eV in HCl gas (as given by Beach, 1985); C 1s at 290.84 eV in CH4 gas (as given by Wang and Chong, 2025); O 1s at 539.9 eV in H2O gas (as given by Ozaki et al., 2016); Si 2p3/2 at 107.1 eV in SiH4 gas (our estimate from the 107.3 eV that Ozaki et al., 2016 give for Si 2p, which we take for the doublet's centre). ", "known_errors": "Our lab check was on OH, water and small molecules on oxides, half of them on TiO₂. r²SCAN missed 14 measured shifts between two lines of one element in one sample by 0.30 eV on average, or 11% of their mean size (HSE06 by 0.31 eV and PBEsol by 0.29 eV), and by 1.1 at most, and had the right sign in 14 of the 14 of 0.2 eV or more. It missed 4 distances between lines of unlike elements by 0.34 eV on average, or 0.16% (HSE06 by 0.26 eV and PBEsol by 0.53 eV), and by 0.5 at most. That met our own marks. It had no case like this one, with such a species on this sort of substrate, so these values' errors may be larger. The scale of Al is set in a metallic crystal, and carries over to other materials less well. On such scales r²SCAN's binding energies of gases were off from measurements by -0.1 to +0.1 eV for Sn, -1.2 to -0.3 eV for Ti, -1.1 to -0.3 eV for Cr, +0.3 to +0.4 eV for Fe and +0.2 to +0.9 eV for Co (at most 0.3%), and no other element was tested. A distance between such a line and another element's has that error too, and shifts between like compounds should be surer. On the molecules by which we chose the PAW files, r²SCAN's shifts differed on average from those of all-electron PySCF, whose whole core relaxes, by 0.15 eV for Al (6%; 6 molecules; 0.09 eV in the final-state part alone), 0.09 eV for Cl (3%; 7 molecules; 0.03 eV in the final-state part alone), 0.05 eV for C (1%; 10 molecules; 0.03 eV in the final-state part alone), 0.03 eV for O (2%; 8 molecules; 0.05 eV in the final-state part alone) and 0.18 eV for Si (7%; 6 molecules; 0.11 eV in the final-state part alone). In tests on a few insulators and semiconductors, a line moved by 0.03 eV on average and 0.16 at most with the holes twice as far apart, at the same coverage (21 holes, in PBEsol); by 0.03 eV on average and 0.10 at most with a thicker slab (9 holes, in PBEsol); by 0.01 eV on average and 0.08 at most with a finer k-mesh (15 holes, in PBEsol); by 0.03 eV on average and 0.13 at most with a cutoff of 600 eV and exact projectors (9 holes, in r²SCAN). Between our thin slabs of one compound, the distance of the substrate's own lines from each other varies by up to about 0.4 eV (0.7 in SrTiO₃). No shift of a surface species from a free molecule was checked against measurements, and such a one also has the error of the face's vacuum level. The lines are for this coverage, and include the field of the species in the other cells. In three PBEsol tests outside metals, a quarter of the coverage moved a line by 0.14 to 0.37 eV, or 14 to 27% of the species' change to the vacuum level. A line also depends on its structure: bonds 0.02 Å shorter moved one molecule's Hf 4f by 0.22 eV.", "substrate": {"about": "Its own lines are of a hole on one atom near the clean slab's middle, which is only 5 Å under its outermost atoms, moved by their initial-state shifts to the mean of that element's atoms there.", "binding_energy_eV": {"Si 2p3/2": {"r²SCAN": 108.09, "HSE06": 108.1, "PBEsol": 107.83}, "O 1s": {"r²SCAN": 537.34, "HSE06": 537.28, "PBEsol": 537.31}}, "standard_deviation_of_those_atoms'_levels_in_r²SCAN_eV": {"Si": 0.22, "O": 0.18}, "electronic_permittivity_in_the_slab's_middle_in_r²SCAN": 2.3, "change_of_the_vacuum_level_from_the_clean_face's_in_r²SCAN_eV": 0.82}, "lines": [{"line": "Al 2p3/2", "atom": "Al1", "which_is": "Al in AlMe2Cl, bonded to 2 C and Cl, and to O of the surface", "atoms_like_it_with_itself": 1, "bond_lengths_ang": {"C": [1.95, 1.96], "Cl": [2.17], "surface O": [2.05]}, "height_over_the_clean_face's_outermost_heavy_atom_ang": 0.5, "binding_energy_eV": {"r²SCAN": 78.24, "HSE06": 78.19, "PBEsol": 78.1}, "shifts": [{"from": "free AlMe2Cl's Al bonded to 2 C and Cl", "eV": {"r²SCAN": -2.21, "HSE06": -2.24, "PBEsol": -2.27}, "initial-state_part_in_r²SCAN_eV": -1.35, "final-state_part_in_r²SCAN_eV": -0.86}], "in_r²SCAN": {"bader_charge_without_and_with_the_hole_e": [2.33, 2.44], "species'_gain_of_bader_electrons_with_the_hole": 0.13, "correction_for_the_hole's_images_already_included_eV": 2.42}}, {"line": "Cl 2p3/2", "atom": "Cl2", "which_is": "Cl in AlMe2Cl, bonded to Al", "atoms_like_it_with_itself": 1, "bond_lengths_ang": {"Al": [2.17]}, "height_over_the_clean_face's_outermost_heavy_atom_ang": 1.4, "binding_energy_eV": {"r²SCAN": 203.27, "HSE06": 203.23, "PBEsol": 203.27}, "shifts": [{"from": "free AlMe2Cl's Cl bonded to Al", "eV": {"r²SCAN": -2.09, "HSE06": -2.09, "PBEsol": -2.1}, "initial-state_part_in_r²SCAN_eV": -1.28, "final-state_part_in_r²SCAN_eV": -0.81}], "in_r²SCAN": {"bader_charge_without_and_with_the_hole_e": [-0.83, 0.0], "species'_gain_of_bader_electrons_with_the_hole": 0.08, "correction_for_the_hole's_images_already_included_eV": 2.48}}, {"line": "C 1s", "atom": "C3", "which_is": "C in AlMe2Cl, bonded to 3 H and Al", "atoms_like_it_with_itself": 2, "bond_lengths_ang": {"H": [1.09, 1.09, 1.1], "Al": [1.95]}, "height_over_the_clean_face's_outermost_heavy_atom_ang": 0.7, "binding_energy_eV": {"r²SCAN": 287.83, "HSE06": 287.86, "PBEsol": 287.91}, "shifts": [{"from": "free AlMe2Cl's C bonded to 3 H and Al", "eV": {"r²SCAN": -2.08, "HSE06": -2.08, "PBEsol": -2.09}, "initial-state_part_in_r²SCAN_eV": -1.34, "final-state_part_in_r²SCAN_eV": -0.74}], "in_r²SCAN": {"bader_charge_without_and_with_the_hole_e": [-0.69, -1.34], "species'_gain_of_bader_electrons_with_the_hole": 0.06, "correction_for_the_hole's_images_already_included_eV": 2.43}}, {"line": "O 1s", "atom": "O4", "which_is": "surface O bonded to 2 Si, and to Al of the species", "atoms_like_it_with_itself": 1, "bond_lengths_ang": {"Si": [1.64, 1.68], "species Al": [2.05]}, "height_over_the_clean_face's_outermost_heavy_atom_ang": -1.5, "binding_energy_eV": {"r²SCAN": 538.03, "HSE06": 537.98, "PBEsol": 537.97}, "shifts": [{"from": "the substrate's own line", "eV": {"r²SCAN": 0.69, "HSE06": 0.71, "PBEsol": 0.67}, "initial-state_part_in_r²SCAN_eV": 0.76, "final-state_part_in_r²SCAN_eV": -0.07}], "in_r²SCAN": {"bader_charge_without_and_with_the_hole_e": [-1.66, -0.96], "correction_for_the_hole's_images_already_included_eV": 2.24}}], "agreement_of_the_functionals": {"shifts_whose_sign_they_agree_on": 4, "shifts_whose_sign_they_disagree_on": 0, "their_mean_span": "0.03 eV, or 2% of the shifts' mean size"}, "clean_face's_top_atoms'_binding_energies_in_r²SCAN_eV": ["C bonded to 3 H and Si, 0.7 Å deep: 289.31", "O bonded to 2 Si, 1.6 Å deep: 537.11"], "structure": {"about": "In Å, with z along the outward normal. The atoms with lines are numbered, and the rest of the species and the slab's nearest atoms follow.", "cell_ang": [[12.048, 0.0, 0.0], [-0.184, 12.041, 0.0], [0.0, 0.0, 23.0]], "atoms": ["Al1 0.00 0.00 0.00", "Cl2 1.77 0.87 0.91", "C3 -1.52 1.21 0.16", "O4 0.48 0.17 -1.98", "H -1.49 2.00 -0.60", "H -1.52 1.72 1.13", "H -2.48 0.70 0.06", "C -0.07 -1.94 0.23", "H -1.10 -2.29 0.38", "H 0.51 -2.28 1.09", "H 0.31 -2.48 -0.65", "Si -0.69 -0.17 -3.08", "Si 1.96 0.71 -2.57", "H -3.98 2.31 -1.10", "O -1.81 -0.87 -2.15", "O 1.90 2.25 -2.12", "O -0.06 -1.24 -4.10", "H 2.70 -3.32 -1.32", "O 1.79 0.70 -4.22", "O -1.22 1.21 -3.75", "H 3.27 -0.44 -0.88", "C 3.25 -0.43 -1.97", "H 2.83 3.55 0.28", "H 3.01 -1.42 -2.34", "H -5.33 1.64 -0.18", "C -5.05 2.41 -0.91", "H 2.22 -5.00 -1.52", "H -3.13 -4.79 -0.46", "C 3.05 -4.35 -1.23", "O -3.99 -2.44 -1.56", "Si -2.92 -1.93 -2.65", "O -2.11 -3.26 -3.18"]}, "run_times": ["the ground state of a slab in VASP, in PBEsol and then r²SCAN and then HSE06, with its answer to a field (123 atoms): 842 s on 16 vCPUs (Intel Xeon).", "a core hole of a slab in VASP, in PBEsol and then r²SCAN and then HSE06, 4 runs (123 atoms): 506 to 659 s each on 16 vCPUs (AMD EPYC, Intel Xeon)."]}